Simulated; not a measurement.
{"formula": "CeAg2Br8", "space_group": "C2/m", "property": "band gap", "method": {"name": "HSE06, without phonons or spin–orbit coupling, but for the values that name the coupling", "program": "dft", "known_error": "In our three tests on gaps that end in an empty f level, HSE06 without spin–orbit coupling lay 0 to 1.1 eV above the measured optical gap."}, "notes": ["Coordinates of k are in the reciprocal axes of the conventional cell.", "The remaining notes are on the crystal's structure and ground state.", "r²SCAN leaves the 4f electron of trivalent Ce at the Fermi level, which can make an insulator a metal. A partly filled 4f shell has several states in r²SCAN, and a calculation can end in one that is up to 0.1 eV per atom above the lowest."], "caution": "The crystal's structure or ground state is in some doubt; see the notes after the results.", "structure": {"cell": {"a": 10.869, "b": 10.638, "c": 6.824, "beta": 111.35}, "sites": [["Ag", "4i", 0.1454, 0, 0.6056], ["Ce", "2a", 0, 0, 0], ["Br", "4i", 0.254, 0, 0.3223], ["Br", "4i", 0.4269, 0, 0.8237], ["Br", "8j", 0.0833, 0.1915, 0.7988]], "relaxed_in": "r²SCAN+rVV10", "starting_structure": "a calculated one from the Alexandria database"}, "values": {"band_gap_eV": 1.96, "gap_type": "indirect", "valence_top_at": "zone-boundary point k = (0.5, 0.5, 0)", "conduction_bottom_at": "zone-boundary point k = (0, 0, 0.5)", "least_direct_gap_eV": 2.04, "least_direct_gap_at": "zone-boundary point k = (0, 0, 0.5)", "band_gap_with_spin_orbit_eV": 1.87}, "ground_state": {"method": "r²SCAN+rVV10", "program": "dft", "energy_above_hull_meV_per_atom": 59, "band_gap_eV": 0.86, "magnetic_order": "none"}, "notes_on_the_results": {"notes": ["The gap with spin–orbit coupling is HSE06's, less the 0.09 eV that the coupling takes from the gap in r²SCAN on this structure.", "The remaining notes are on the crystal's structure and ground state.", "Its Ce comes out tetravalent, with no moment, which is doubtful in a compound without N, O, F or Cl: in our tests Ce was trivalent in all 30 such compounds that had a gap and a measured structure, though most of their formulas ask for that. So the real crystal, if it exists, may have moments on Ce, and then a narrower gap or none, whatever the method's usual error."]}, "run_times": {"this_property": ["HSE06 single point with band energies (11 atoms, 45 k-points, bands at 8 k-points): 3.9 min on 16 vCPUs (AMD EPYC).", "r²SCAN single point, 2 runs (11 atoms): 14 s (36 k-points) and 23 s (120 k-points) on 4 vCPUs (Intel Xeon).", "r²SCAN single point with band energies, 2 runs (11 atoms, 60 k-points): 9 s (bands at 63 k-points) and 12 s (bands at 114 k-points) on 16 vCPUs (AMD EPYC).", "r²SCAN+SOC single point with band energies (11 atoms, 45 k-points, with a search for the band edges over many further k-points): 36 s on 16 vCPUs (Intel Xeon).", "Together these used 81 vCPU-minutes.", "Of these, the runs added for a study of the band edges with spin–orbit coupling (methods run: r²SCAN, r²SCAN+SOC) used 18 vCPU-minutes.", "A calculation may also rest on runs that weren't added for it."]}}